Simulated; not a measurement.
{"step": "Cu(hfac)* + H* → Cu* + Hhfac*", "abbreviations": {"Hhfac": "hexafluoroacetylacetone (enol), C5H2O2F6", "hfac": "hexafluoroacetylacetonate, C5HO2F6"}, "face": "Cu(111)", "about": "Part of a network of reactions for the thermal atomic layer deposition of Cu on itself. The slab was cut from the crystal at rev-vdW-DF2's lattice (a = 3.608 Å), and is 6.2 Å thick, with its lowest 50% of atoms held. In rev-vdW-DF2's tests of this slab with Cl, CO and an adatom, a finer k-mesh than the energies' moved an energy of adsorption by up to 0.02 eV (1.4%), a wider cell (where the site was the same) by 0.03 eV (2.2%), and more held layers by 0.04 eV (3.0%), where the percentages are of those energies' mean size.", "method": "Plane-wave PAW DFT in our DFT code. rev-vdW-DF2 made the structures and vibrations, from starts that learned potentials proposed, and r²SCAN+rVV10, optB88-vdW and RPBE are single points on those structures. optB88-vdW is close kin to rev-vdW-DF2, so their agreement shows little, and RPBE has no dispersion, so it binds large fragments too weakly. A star marks what is adsorbed. Each fragment is alone in its cell on a clean face, where a film that grows is crowded and rough. Energies are electronic, with no zero-point energy unless they say so. The slab is Cu100, with its lowest 50 atoms held, in a cell of 1.41 nm² by 25 Å, with a dipole correction. Its k-mesh is 2×2 shifted for structures and 3×3 shifted for energies, which are extrapolated from a Gaussian smearing of 0.2 eV. Each energy had a search for lower electronic states. rev-vdW-DF2's also tested for a magnet, and the other methods have spin only where it found one. Wavenumbers are with the slab held still, so by the reduced mass the stretch of a bond to one of its atoms is too low, by up to about half where that atom is much the lighter. Reactants and products are each at their lowest found, and apart, from runs that aren't among those timed here. Atoms count as bonded within 1.22 times the sum of their covalent radii plus 0.1 Å, and hollows of different stacking aren't told apart.", "search": "The learned potential PET-MAD began 32 scans, and refined the lowest. Another learned potential climbed from 32 copies of the lowest tops. DFT tried 1 of the lowest paths, and a lower one may exist. Moves between sites and conformers are taken to be faster than the step. One calculator jumped between all these structures, which is the likely cause of any warning on its trajectory's energy.", "known_errors": ["Against 15 barriers of small molecules on Ru, Rh, Ir and NiAl, derived from measurements (three are those of functionals that match molecular beams, one of them RPBE), the mean absolute error was 0.41 eV (46% of the mean size) in rev-vdW-DF2, 0.50 (55%) in r²SCAN+rVV10, 0.35 (39%) in optB88-vdW and 0.16 (18%) in RPBE. On average rev-vdW-DF2 put the 7 from the gas 0.56 eV (77%) too low, the 5 splittings on the surface 0.29 eV (31%) too low and the 3 recombinations 0.28 eV (22%) too high. In rev-vdW-DF2, 29 differences between them of over 0.2 eV (0.87 on average) were 58% off, and 86% had the right sign. So rev-vdW-DF2 missed our pass mark (0.2 eV and 25%, with differences under 50% off and 85% right in sign). RPBE met it. Trends between faces are barely tested. No measured case had a halogen, a precursor or a large ligand, or was on Mo or a silicide.", "In all 26 whole reactions that were checked against tabulated enthalpies (of metal halides, carbonyls and RuO₄), all four methods put the way from the gaseous precursor to the film too far uphill, by a mean 1.6 to 1.9 eV a molecule (47% to 57% of the mean size). Their spread doesn't show this error, and how it's shared among the steps is unknown.", "A random 162 steps were searched again on PET-MAD alone, about three times as hard and from another seed. In rev-vdW-DF2 its top was over 0.1 eV lower (about 14% of a typical barrier) in 24, and that much higher in 11. Only 10 of the lower ones were converged saddles that lead to the products, and those were at most 0.5 eV lower.", "As a test of the program alone, VASP made r²SCAN+rVV10 single points on the same structures for 1099 steps of smaller fragments without spin. Its barriers differed from our DFT code's by a mean 0.004 eV (0.6% of their mean size), and by at most 0.03."], "outcome": "The top is a saddle that was converged on DFT's forces, with a negative curvature along its mode. DFT relaxations from its two sides gave the structures before and after it. Those could stop at 0.05 eV/Å, so either may be a shelf and no true minimum. It's the highest point of a path of several stages, not all of which DFT followed.", "top_above_the_reactants_eV": {"rev-vdW-DF2": 1.16, "r²SCAN+rVV10": 1.1, "optB88-vdW": 1.15, "RPBE": 2.07, "range": "0.97 eV, 71% of their mean size (0.06 eV without RPBE)"}, "reaction_energy_eV": {"rev-vdW-DF2": 0.73, "r²SCAN+rVV10": 1.1, "optB88-vdW": 0.69, "RPBE": 0.69, "range": "0.41 eV, 51% of their mean size (0.41 eV without RPBE)", "signs": "agree"}, "rates": {"about": "By transition-state theory, at kT/h over the highest in free energy of the top and the two sides, with no tunnelling, diffusion or count of equivalent paths. Where two fragments meet, a constant is per site, and is to be multiplied by both coverages. The adsorbate's atoms vibrate harmonically on a rigid slab, with imaginary modes and those under 50 cm⁻¹ raised to that, which understates the entropy of what is loosely bound.", "°C": [200, 300, 400], "forward": {"rev-vdW-DF2_zero_point_change_to_the_top_eV": 0.06, "rev-vdW-DF2_prefactor_over_the_top_at_300_°C_per_s": "1.1e+12", "log10_rate_constant_per_s": {"rev-vdW-DF2": [-1.0, 1.3, 2.9], "r²SCAN+rVV10": [-0.4, 1.8, 3.4], "optB88-vdW": [-0.9, 1.4, 3.0], "RPBE": [-10.7, -6.7, -3.9], "range": [10.3, 8.5, 7.3], "range_without_RPBE": [0.6, 0.5, 0.5]}}, "backward": {"rev-vdW-DF2_zero_point_change_to_the_top_eV": -0.06, "rev-vdW-DF2_prefactor_over_the_top_at_300_°C_per_s": "2.0e+11", "log10_rate_constant_per_s": {"rev-vdW-DF2": [7.3, 8.0, 8.5], "r²SCAN+rVV10": [11.9, 11.8, 11.8], "optB88-vdW": [7.0, 7.8, 8.3], "RPBE": [-2.8, -0.3, 1.5], "range": [14.7, 12.1, 10.3], "range_without_RPBE": [4.9, 4.0, 3.5]}}}, "in_rev-vdW-DF2": {"apart": {"Cu(hfac)*": "Cu to 3 Cu", "H*": "H to 3 Cu", "Cu*": "Cu to 3 Cu", "Hhfac*": "no bond to the slab"}, "along_the_path": {"before": {"eV_against_the_top_on_the_structures_mesh": -0.48, "parting_Cu1–O2_Å": 1.96, "forming_O7–H16_Å": 0.98, "bonded": "Cu to 3 Cu; C to 1 Cu"}, "top": {"eV_against_the_top_on_the_structures_mesh": 0.0, "parting_Cu1–O2_Å": 3.36, "forming_O7–H16_Å": 0.98, "bonded": "Cu to 3 Cu; O to 1 Cu; C to 1 Cu (×2)"}, "after": {"eV_against_the_top_on_the_structures_mesh": 0.0, "parting_Cu1–O2_Å": 3.65, "forming_O7–H16_Å": 0.98, "bonded": "Cu to 3 Cu; O to 1 Cu; C to 1 Cu (×2)"}}, "at_the_top": {"bonds_to_the_slab_Å": {"Cu1–Cu(s)": [2.37, 2.37, 2.43], "O2–Cu(s)": [2.03], "C4–Cu(s)": [2.3], "C6–Cu(s)": [2.07]}, "own_bonds_Å": {"O2–C3": 1.29, "C3–C4": 1.4, "C4–C6": 1.48, "C6–O7": 1.43, "C6–C8": 1.53, "C8–F9": 1.36, "C8–F10": 1.36, "C8–F11": 1.36, "C3–C12": 1.54, "C12–F13": 1.36, "C12–F14": 1.36, "C12–F15": 1.35}, "bader_charge_e": -0.77, "bader_charges_e": {"Cu1": 0.12, "O2": -1.11, "C3": 0.74, "C4": -0.11, "C6": 0.36, "O7": -1.03, "C8": 1.7, "F9": -0.62, "F10": -0.65, "F11": -0.65, "C12": 1.73, "F13": -0.64, "F14": -0.61, "F15": -0.64}, "work_function_eV": {"clean": 5.04, "with_it": 5.18}, "d_band_centre_of_the_bonded_atoms_when_clean_eV": -2.45, "largest_move_of_a_slab_atom_Å": 0.18, "wavenumbers_cm-1": "22 32 43 45 61 64 70 87 95 109 137 167 176 179 211 254 263 295 314 357 395 417 433 468 500 544 552 600 629 660 706 737 794 844 950 1024 1057 1071 1084 1102 1125 1155 1213 1292 1380 1452 3078 3544", "structure_Å": "Cu1 0.00 0.00 1.83; O2 -3.14 1.18 1.92; C3 -3.58 2.31 2.39; C4 -2.92 3.55 2.33; H5 -3.45 4.39 2.78; C6 -1.46 3.69 2.20; O7 -0.74 2.57 2.72; C8 -0.99 4.92 2.98; F9 -1.21 4.77 4.31; F10 -1.64 6.06 2.61; F11 0.34 5.14 2.84; C12 -4.86 2.23 3.23; F13 -5.57 3.39 3.23; F14 -4.54 1.95 4.52; F15 -5.69 1.24 2.81; H16 0.20 2.72 2.50; Cu(s) -1.12 -0.89 -0.06; Cu(s) 0.21 1.42 -0.06; Cu(s) 1.44 -0.82 0.04; Cu(s) -2.34 1.30 0.06; Cu(s) -3.68 3.65 0.17; Cu(s) -1.10 3.69 0.15"}}, "notes": ["Whatever has over nine atoms other than H is in a wider cell than the rest. Each energy is taken against its own cell's clean slab."], "doubts": ["Some of these results are doubtful; see the notes after them."], "notes_on_the_results": {"doubts": ["On a rigid slab the saddle has no imaginary mode, so its lowest one is left out of the rates."]}, "run_times": ["a search for a fragment's poses with the learned potential PET-MAD (115 atoms): 1,420 s on 16 vCPUs (AMD EPYC).", "a search for a step's saddles with the learned potential PET-MAD (116 atoms): 3,334 s on 16 vCPUs (AMD EPYC).", "rev-vdW-DF2 search for a saddle and its ends in our DFT code, with the learned potential PET-MAD choosing the steps (116 atoms): 3,371 s on 16 vCPUs (Intel Xeon).", "rev-vdW-DF2 relaxation of a slab in our DFT code (100 atoms): 52 s on 16 vCPUs (AMD EPYC).", "rev-vdW-DF2 single point on a slab in our DFT code, with a search for lower electronic states, 3 runs (100 to 116 atoms): 39 to 812 s each on 16 vCPUs (AMD EPYC, Intel Xeon).", "r²SCAN+rVV10 single point on a slab in our DFT code, with a search for lower electronic states, 2 runs (100 to 116 atoms): 264 to 750 s each on 16 vCPUs (AMD EPYC, Intel Xeon).", "optB88-vdW single point on a slab in our DFT code, with a search for lower electronic states, 2 runs (100 to 116 atoms): 143 to 194 s each on 16 vCPUs (AMD EPYC, Intel Xeon).", "RPBE single point on a slab in our DFT code, with a search for lower electronic states, 2 runs (100 to 116 atoms): 118 to 168 s each on 16 vCPUs (Intel Xeon).", "searches for saddles and their ends with a learned potential, and not DFT (116 atoms): 36 s on one shared H100.", "rev-vdW-DF2 force constants of an adsorbate by finite differences in our DFT code, 3 runs (116 atoms): 795 to 1,325 s each on 16 vCPUs (AMD EPYC)."]}